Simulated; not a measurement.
{"formula": "Zr6IrZn3", "space_group": "P2_1/m", "property": "a calculation that gave no result", "of": {"calculation": "a Mössbauer calculation", "settings": {"element": "Ir"}}, "method": {"name": "a Mössbauer calculation, for the crystal as relaxed in r²SCAN", "program": "dft"}, "caution": "The crystal's structure or ground state is in some doubt; see the notes after the results.", "structure": {"cell": {"a": 8.192, "b": 4.809, "c": 10.167, "beta": 106.91}, "sites": [["Zr", "2e", 0.0446, 0.25, 0.4088], ["Zr", "2e", 0.2569, 0.25, 0.9927], ["Zr", "2e", 0.3699, 0.25, 0.3227], ["Zr", "2e", 0.4146, 0.25, 0.625], ["Zr", "2e", 0.6615, 0.25, 0.1954], ["Zr", "2e", 0.8356, 0.25, 0.8213], ["Ir", "2e", 0.5493, 0.25, 0.9051], ["Zn", "2e", 0.1058, 0.25, 0.7024], ["Zn", "2e", 0.7317, 0.25, 0.5222], ["Zn", "2e", 0.978, 0.25, 0.1181]], "relaxed_in": "r²SCAN", "starting_structure": "a calculated one from the Alexandria database"}, "ground_state": {"method": "r²SCAN", "program": "dft", "energy_above_hull_meV_per_atom": 89, "magnetic_order": "antiferromagnetic", "kind_of_order_is_decided_in_this_method": false}, "notes_on_the_results": {"notes": ["The electrons settled in another state when they were calculated again.", "The remaining notes are on the crystal's structure and ground state.", "The magnetic order is undecided, since the lowest states are too close to rank with confidence. Only some starts reach its moments, and DFT often gives such a metal moments that the real one lacks, so this one's may not be real."]}, "run_times": {"this_calculation": ["r²SCAN single point with electric field gradients, 2 runs (40 atoms, 140 k-points, spin-polarised, 800 eV cutoff): 27 to 33 min each on 32 vCPUs (Intel Xeon)."]}}